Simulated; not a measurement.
{"formula": "LaAlO3", "space_group": "R-3c", "property": "a dopant's or impurity's charge states, levels and formation energy", "of": {"defect": "interstitial Zn"}, "series": ["Guests between the atoms in LaAlO3 (R-3c)", "Zn between the atoms in different crystals"], "results": {"r²SCAN": {"method": {"name": "r²SCAN supercell at one k-point, searched from several starting structures in PBEsol, corrected for its size, and set against HSE06's band edges, with the energies of the states that are stable or nearly so from a larger supercell of 200 atoms", "program": "VASP 6.6.1 for the supercells and the alignment of the band edges, and our DFT code for the host's permittivities, gap in HSE06 and competing phases, with our own scripts for the search, the relaxations and the size correction", "known_error": "As it's run here, against 10 measured levels of interstitials (all in Si or Ge), this method was 0.08 eV off on average, or 7% of the gap (18% at worst), where guessing mid-gap is 27% off. Any that it didn't find in the gap (2) count as at its edge. That passed our mark. The tests of the method as it's run here weren't blind: the calculation, and our rules for which values count, were refined after results on those cases had been seen, though nothing was fitted to them. Formation energies were checked only for 8 interstitial 3d metals in Si, and were 0.43 eV (16%) from measured ones on average, and mostly too low.", "formation_energies": "They are VASP's, all lowered by 0.12 eV, which is our DFT code's difference from it on single points at a charge of +2, each with its own elements. That is because VASP's PAW files here are lighter."}, "values": {"host_band_gap_in_HSE06_eV": 5.32, "stable_charges": [2, 1, 0, -1], "transition_levels": [{"charges": "+2/+1", "above_valence_band_eV": 4.3, "below_conduction_band_eV": 1.02}, {"charges": "+1/0", "above_valence_band_eV": 4.79, "below_conduction_band_eV": 0.53}, {"charges": "0/-1", "above_valence_band_eV": 4.96, "below_conduction_band_eV": 0.36}], "formation_energy_with_fermi_level_at_valence_band_top_eV": {"+2": 0.3, "+1": 4.6, "0": 9.38, "-1": 14.34, "-2": 19.86}, "formation_energy_with_fermi_level_in_mid_gap_eV": 5.62, "growth_for_these_energies": {"favours_the_defect": "most", "chemical_potentials_from_elements_at_0_K_eV": {"Zn": 0.0}, "in_equilibrium_with": ["elemental Zn"]}, "unpaired_electrons": {"+2": 0, "+1": 1, "0": null, "-1": 1}, "capture_of_a_carrier": {"charge_before": 1, "captures": "hole", "zero_phonon_line_eV": 4.3, "relaxation_energy_eV": 0.86, "mean_phonon_energy_meV": 58, "huang_rhys_factor": 14.8, "classical_barrier_to_nonradiative_capture_eV": 3.45, "emission_peak_if_radiative_eV": 3.44, "emission_width_at_300_K_eV": 0.58}}, "bader_charges": {"method": "Bader's partition of r²SCAN's density in our DFT code, on VASP's structures and spins, in units of e. They are usually much smaller than formal charges.", "by_the_cell's_charge": {"+2": {"guest": 1.21, "nearest_neighbours": [{"element": "O", "count": 4, "mean_charge": -1.52, "in_the_perfect_crystal": -1.58}]}, "+1": {"guest": 1.03, "nearest_neighbours": [{"element": "O", "count": 4, "mean_charge": -1.54, "in_the_perfect_crystal": -1.58}]}, "0": {"guest": 0.89, "nearest_neighbours": [{"element": "O", "count": 4, "mean_charge": -1.55, "in_the_perfect_crystal": -1.58}]}, "−1": {"guest": 0.48, "nearest_neighbours": [{"element": "La", "count": 2, "mean_charge": 1.72, "in_the_perfect_crystal": 2.15}, {"element": "O", "count": 4, "mean_charge": -1.55, "in_the_perfect_crystal": -1.58}]}}}, "second_code": {"method": "Our DFT code repeated the stable states in r²SCAN as single points on VASP's structures and spins, with its own PAW files and its own energies of the elements. It then searched each for a lower electronic state, with the spin free and the atoms held. The structures, the band edges, any change in a larger supercell and any hydrogen-like estimate are taken from the first calculation, so those aren't checked.", "levels_above_valence_band": {"(+2/+1)": {"VASP_eV": 4.3, "dft_eV": 4.33, "difference_as_percent_of_the_gap": 0.5}, "(+1/0)": {"VASP_eV": 4.79, "dft_eV": 4.8, "difference_as_percent_of_the_gap": 0.2}, "(0/−1)": {"VASP_eV": 4.96, "dft_eV": 4.97, "difference_as_percent_of_the_gap": 0.3}}, "formation_energy_from_the_elements_in_mid_gap": {"VASP_eV": 5.74, "dft_eV": 5.62, "difference_as_percent": -2.1}, "search_by_charge": {"+2": "It found no state more than 0.05 eV lower.", "+1": "It found no state more than 0.05 eV lower.", "0": "It found no state more than 0.05 eV lower.", "−1": "It found no state more than 0.05 eV lower."}}, "g0w0": {"method": "Our DFT code ran G₀W₀ from r²SCAN, without spin–orbit coupling, on the host's own cell, with a k-mesh of 3×3×3, and on the defect's closed shells, with the supercell's 80 sites and one k-point. A closed shell's quasiparticle gives the level with the atoms held, and our own code corrects that for the cell's size, taking its charge as a point. VASP's energy of the relaxation that follows is added where an electron leaves, and subtracted where one arrives. A level that takes several electrons at once is the mean of its steps. These levels weren't converged in the cell's size or checked against measurements, and a d or f level can depend strongly on the functional from which G₀W₀ starts.", "host's_gap_eV": 5.89, "levels": {"(+2/+1)": {"r²SCAN's_level_as_percent_of_HSE06's_gap": 81, "G₀W₀'s_level_above_its_valence_band_eV": 4.69, "as_percent_of_its_gap": 80, "steps": [{"from_charge": 2, "to_charge": 1, "G₀W₀'s_level_with_the_atoms_held_eV": 5.49, "r²SCAN's_relaxation_energy_eV": 0.71, "change_in_a_larger_supercell_eV": -0.1}]}}}}, "HSE06": {"method": {"name": "HSE06 supercell at one k-point, with the atoms relaxed from where r²SCAN left them after a search in PBEsol, and corrected for its size, with r²SCAN's changes of energy in a larger supercell of 200 atoms", "program": "Our DFT code, after the semilocal runs in VASP 6.6.1, with our own scripts for the search, the relaxations and the size correction", "known_error": "As it's run here, against 9 measured levels of interstitials (all in Si or Ge), this method was 0.13 eV off on average, or 12% of the gap (28% at worst), where guessing mid-gap is 26% off. Any that it didn't find in the gap (2) count as at its edge. That missed our pass mark, since it lacked over a fifth of the levels. It gave no value for 1 more. The tests of the method as it's run here weren't blind: the calculation, and our rules for which values count, were refined after results on those cases had been seen, though nothing was fitted to them."}, "values": {"host_band_gap_eV": 5.48, "stable_charges": [2, 1, 0, -1], "further_charges_may_be_stable": true, "transition_levels": [{"charges": "+2/+1", "above_valence_band_eV": 4.31, "below_conduction_band_eV": 1.17}, {"charges": "+1/0", "above_valence_band_eV": 4.87, "below_conduction_band_eV": 0.61}, {"charges": "0/-1", "above_valence_band_eV": 5.06, "below_conduction_band_eV": 0.42}], "capture_of_a_carrier": {"charge_before": 1, "captures": "hole", "zero_phonon_line_eV": 4.31, "relaxation_energy_eV": 0.92, "mean_phonon_energy_meV": 56, "huang_rhys_factor": 16.2, "classical_barrier_to_nonradiative_capture_eV": 3.16, "emission_peak_if_radiative_eV": 3.4, "emission_width_at_300_K_eV": 0.6}}}, "DD-RSH-CAM": {"method": {"name": "DD-RSH-CAM supercell at one k-point, with the atoms relaxed from where r²SCAN left them after a search in PBEsol, and corrected for its size, with r²SCAN's changes of energy in a larger supercell of 200 atoms", "program": "Our DFT code, after the semilocal runs in VASP 6.6.1, with our own scripts for the search, the relaxations and the size correction", "known_error": "As it's run here, against 9 measured levels of interstitials (all in Si or Ge), this method was 0.23 eV off on average, or 20% of the gap (54% at worst), and mostly too high, where guessing mid-gap is 26% off. Any that it didn't find in the gap (2) count as at its edge. That missed our pass mark, since it lacked over a fifth of the levels. It gave no value for 1 more. The tests of the method as it's run here weren't blind: the calculation, and our rules for which values count, were refined after results on those cases had been seen, though nothing was fitted to them."}, "values": {"host_band_gap_eV": 6.42, "stable_charges": [2, 1, 0, -1], "further_charges_may_be_stable": true, "transition_levels": [{"charges": "+2/+1", "above_valence_band_eV": 5.04, "below_conduction_band_eV": 1.37}, {"charges": "+1/0", "above_valence_band_eV": 5.6, "below_conduction_band_eV": 0.82}, {"charges": "0/-1", "above_valence_band_eV": 5.9, "below_conduction_band_eV": 0.52}], "capture_of_a_carrier": {"charge_before": 1, "captures": "hole", "zero_phonon_line_eV": 5.04, "relaxation_energy_eV": 0.93, "mean_phonon_energy_meV": 58, "huang_rhys_factor": 15.9, "classical_barrier_to_nonradiative_capture_eV": 4.57, "emission_peak_if_radiative_eV": 4.12, "emission_width_at_300_K_eV": 0.61}}}}, "agreement": "The functionals r²SCAN, HSE06 and DD-RSH-CAM agree that this defect can turn positive (a donor level) or negative (an acceptor level), and that it is stable at a charge of +2, +1, 0 and −1. A level counts here however deep it is, and needn't dope the crystal. Further charges may be stable in HSE06 and DD-RSH-CAM. Of the levels that can be compared, (+1/0) differs most: r²SCAN, HSE06 and DD-RSH-CAM put it 90%, 89% and 87% of the way up their gaps, and differ by 3% of the gap. These results aren't independent: the hybrids start from r²SCAN's structures and spins, or from each other's, and try no other charge, and r²SCAN takes HSE06's band edges.", "formation_energy_from_the_elements_in_mid_gap": {"about": "The guest comes from its element at 0 K, and any atom that it replaces returns to its own, so no compound limits their chemical potentials. The Fermi level is in the middle of HSE06's gap, and each method has its own lowest charge there. The elements have r²SCAN's structures and magnetic orders in each method, but for weak moments and moves worth under 0.05 eV, and any change that r²SCAN found in a larger supercell is added in each. Unless it's noted otherwise, the r²SCAN and rev-vdW-DF2 values are VASP's, shifted by our DFT code's difference from it on single points in r²SCAN. The HSE06 value comes from the same code and supercells as its levels, with no dispersion forces. The rev-vdW-DF2 value comes from single points in VASP on r²SCAN's structures and spins, at each charge within 0.5 eV of the lowest in r²SCAN. HSE06's and rev-vdW-DF2's formation energies haven't been checked against measurements.", "r²SCAN": {"program": "VASP, shifted towards our DFT code", "charge": 2, "energy_eV": 5.62}, "HSE06": {"program": "our DFT code", "charge": 2, "energy_eV": 5.83, "by_charge_with_fermi_level_at_valence_band_top_eV": {"+2": 0.35, "+1": 4.66, "0": 9.54, "−1": 14.59}}, "rev-vdW-DF2": {"program": "VASP, shifted towards our DFT code", "charge": 2, "energy_eV": 5.88}, "agreement": {"on_the_sign": "they agree", "spread_eV": 0.26, "spread_as_percent_of_the_mean_size": 5}}, "explaining_quantities": {"about": "These are for the first supercell, and the charges that came out stable, except those whose energy is only an estimate. Each functional relaxes from the last one's structure, and stops once it's predicted to gain under 8 meV more (16 in r²SCAN, after its first step), so distances may be a few hundredths of an Å off its own minimum, or still the last one's. One k-point can split bonds that should be equal, by as much as 6% for a soft centre in a narrow gap, and so a splitting of that size doesn't show a real distortion. A guest's move off its site may be false too. Orbitals are Kohn–Sham ones at the supercell's one k-point, which misses the band edges, and count from that functional's own valence-band top with no correction for the cell's charge, so they aren't transition levels. The nearest atoms needn't all be bonded.", "host_band_edges_on_r²SCAN's_structure_with_the_mean_potentials_aligned": {"r²SCAN": {"valence_band_top_eV": 0.0, "conduction_band_bottom_eV": 4.39}, "HSE06": {"valence_band_top_eV": -0.78, "conduction_band_bottom_eV": 4.54}}, "host_static_permittivity_in_r²SCAN_principal_values": [26.1, 26.1, 29.2], "r²SCAN": {"moments_and_shares": "within VASP's atomic spheres", "by_charge": {"+2": {"nearest_atoms_Å": {"O": [1.91, 1.91, 1.94, 1.94]}, "largest_move_of_a_host_atom_Å": 0.58, "the_cell's_moment_μB": 0, "highest_filled_orbital": {"eV": -0.08, "percent_on_the_guest": 14}, "lowest_empty_orbital": {"eV": 4.17, "percent_on_the_guest": 14}}, "+1": {"nearest_atoms_Å": {"O": [1.96, 1.97, 1.99, 1.99], "La": [2.45]}, "largest_move_of_a_host_atom_Å": 0.77, "the_cell's_moment_μB": 1, "moment_on_the_guest_μB": 0.2, "highest_filled_orbital": {"eV": 3.42, "percent_on_the_guest": 23}, "lowest_empty_orbital": {"eV": 4.3, "percent_on_the_guest": 14}}, "0": {"is_settled": false, "nearest_atoms_Å": {"O": [2.01, 2.01, 2.03, 2.04]}, "largest_move_of_a_host_atom_Å": 0.65, "the_cell's_moment_μB": 2, "moment_on_the_guest_μB": 0.32, "highest_filled_orbital": {"eV": 3.76, "percent_on_the_guest": 21}, "lowest_empty_orbital": {"eV": 4.41, "percent_on_the_guest": 14}}, "-1": {"nearest_atoms_Å": {"O": [2.12, 2.14, 2.16, 2.17], "La": [2.53, 2.53]}, "largest_move_of_a_host_atom_Å": 0.67, "the_cell's_moment_μB": 1, "moment_on_the_guest_μB": 0.11, "highest_filled_orbital": {"eV": 3.92, "percent_on_the_guest": 15}, "lowest_empty_orbital": {"eV": 4.54, "percent_on_the_guest": 11}}}}, "HSE06": {"moments_and_shares": "Hirshfeld's and Voronoi's, in our DFT code", "by_charge": {"+2": {"nearest_atoms_Å": {"O": [1.92, 1.92, 1.93, 1.93]}, "largest_move_of_a_host_atom_Å": 0.61, "the_cell's_moment_μB": 0, "highest_filled_orbital": {"eV": -0.1, "percent_on_the_guest": 4}, "lowest_empty_orbital": {"eV": 5.24, "percent_on_the_guest": 10}}, "+1": {"nearest_atoms_Å": {"O": [1.97, 1.97, 1.98, 1.99]}, "largest_move_of_a_host_atom_Å": 0.81, "the_cell's_moment_μB": 1, "moment_on_the_guest_μB": 0.21, "highest_filled_orbital": {"eV": 3.93, "percent_on_the_guest": 24}, "lowest_empty_orbital": {"eV": 5.38, "percent_on_the_guest": 10}}, "0": {"nearest_atoms_Å": {"O": [2.02, 2.03, 2.03, 2.03]}, "largest_move_of_a_host_atom_Å": 0.66, "the_cell's_moment_μB": 2, "moment_on_the_guest_μB": 0.35, "highest_filled_orbital": {"eV": 4.33, "percent_on_the_guest": 22}, "lowest_empty_orbital": {"eV": 5.47, "percent_on_the_guest": 10}}, "-1": {"nearest_atoms_Å": {"O": [2.15, 2.16, 2.18, 2.19], "La": [2.54, 2.57]}, "largest_move_of_a_host_atom_Å": 0.7, "the_cell's_moment_μB": 1, "moment_on_the_guest_μB": 0.12, "highest_filled_orbital": {"eV": 4.55, "percent_on_the_guest": 17}, "lowest_empty_orbital": {"eV": 5.52, "percent_on_the_guest": 12}}, "-2": {"is_settled": false, "nearest_atoms_Å": {"O": [2.17, 2.19, 2.2, 2.2], "La": [2.58, 2.58], "Al": [2.68, 2.69, 2.69, 2.69]}, "largest_move_of_a_host_atom_Å": 0.7, "the_cell's_moment_μB": 0, "highest_filled_orbital": {"eV": 4.88, "percent_on_the_guest": 14}, "lowest_empty_orbital": {"eV": 5.94, "percent_on_the_guest": 0}}}}, "DD-RSH-CAM": {"moments_and_shares": "Hirshfeld's and Voronoi's, in our DFT code", "by_charge": {"+2": {"nearest_atoms_Å": {"O": [1.92, 1.92, 1.92, 1.92]}, "largest_move_of_a_host_atom_Å": 0.61, "the_cell's_moment_μB": 0, "highest_filled_orbital": {"eV": -0.11, "percent_on_the_guest": 0}, "lowest_empty_orbital": {"eV": 6.26, "percent_on_the_guest": 8}}, "+1": {"nearest_atoms_Å": {"O": [1.96, 1.97, 1.98, 1.98]}, "largest_move_of_a_host_atom_Å": 0.81, "the_cell's_moment_μB": 1, "moment_on_the_guest_μB": 0.2, "highest_filled_orbital": {"eV": 4.32, "percent_on_the_guest": 23}, "lowest_empty_orbital": {"eV": 6.42, "percent_on_the_guest": 8}}, "0": {"nearest_atoms_Å": {"O": [2.01, 2.01, 2.02, 2.03]}, "largest_move_of_a_host_atom_Å": 0.67, "the_cell's_moment_μB": 2, "moment_on_the_guest_μB": 0.33, "highest_filled_orbital": {"eV": 4.71, "percent_on_the_guest": 21}, "lowest_empty_orbital": {"eV": 6.53, "percent_on_the_guest": 8}}, "-1": {"nearest_atoms_Å": {"O": [2.11, 2.12, 2.14, 2.14], "La": [2.53, 2.61]}, "largest_move_of_a_host_atom_Å": 0.75, "the_cell's_moment_μB": 1, "moment_on_the_guest_μB": 0.13, "highest_filled_orbital": {"eV": 5.03, "percent_on_the_guest": 17}, "lowest_empty_orbital": {"eV": 6.62, "percent_on_the_guest": 11}}, "-2": {"is_settled": false, "nearest_atoms_Å": {"O": [2.15, 2.17, 2.18, 2.18], "La": [2.59, 2.6], "Al": [2.69]}, "largest_move_of_a_host_atom_Å": 0.71, "the_cell's_moment_μB": 0, "highest_filled_orbital": {"eV": 5.29, "percent_on_the_guest": 14}, "lowest_empty_orbital": {"eV": 6.97, "percent_on_the_guest": 0}}}}}, "structure": {"host": {"relaxed_in": "r²SCAN", "relaxed_by": "our DFT code", "cell": {"a": 5.369, "c": 13.111}, "sites": [["La", "6a", 0, 0, 0.25], ["Al", "6b", 0, 0, 0], ["O", "18e", 0.47, 0, 0.25]], "starting_structure": "a measured one from the Crystallography Open Database"}, "defect_in_r²SCAN": {"supercell_vectors_Å": [[-5.369, 3.1, 8.74], [-5.369, -3.1, -8.74], [0.0, -6.199, 8.74]], "the_16_nearest_atoms_from_the_guest_by_charge_Å": {"+2": [["O", -1.23, -0.85, 1.19], ["O", 1.23, 0.85, -1.19], ["O", 0.05, 1.56, 1.15], ["O", -0.05, -1.56, -1.15], ["La", 1.77, -1.01, 1.41], ["La", -1.77, 1.01, -1.41], ["Al", -1.36, 0.79, 2.22], ["Al", 1.36, -0.79, -2.22], ["Al", 1.37, 2.36, 0.0], ["Al", -1.36, -2.36, 0.0], ["O", -2.64, 1.46, 0.92], ["O", 2.64, -1.45, -0.93], ["O", 2.73, 1.41, 0.99], ["O", -2.73, -1.41, -0.99], ["O", 0.08, -3.18, 0.98], ["O", -0.08, 3.18, -0.98]], "+1": [["O", 1.01, 0.98, -1.36], ["O", -1.5, -0.73, 1.05], ["O", -0.28, -1.46, -1.33], ["O", -0.18, 1.71, 1.02], ["La", 1.72, -1.01, 1.42], ["La", -1.86, 1.05, -1.44], ["Al", 1.18, -0.7, -2.33], ["Al", 1.18, 2.44, -0.11], ["Al", -1.53, -2.26, -0.11], ["Al", -1.53, 0.87, 2.09], ["O", 2.46, -1.37, -1.03], ["O", 2.54, 1.49, 0.89], ["O", -0.07, -3.06, 0.88], ["O", -0.16, 0.14, 3.25], ["O", -2.84, 1.57, 0.85], ["O", -2.94, -1.37, -1.1]], "0, not settled": [["O", 1.52, -0.76, 1.07], ["O", -1.49, 0.78, -1.1], ["O", 0.1, -1.61, -1.24], ["O", -0.07, 1.63, 1.22], ["La", 1.79, 1.04, -1.45], ["La", -1.8, -1.05, 1.45], ["Al", 1.36, 0.79, 2.2], ["Al", -1.35, -0.78, -2.21], ["Al", -1.35, 2.35, -0.01], ["Al", 1.36, -2.35, -0.01], ["O", -0.1, -2.95, 1.1], ["O", 0.11, 2.98, -1.11], ["O", 0.05, -0.14, 3.26], ["O", -2.61, -1.68, -1.05], ["O", -0.04, 0.14, -3.3], ["O", 2.63, 1.7, 1.06]], "-1": [["O", 1.6, -0.79, 1.14], ["O", 0.1, -1.68, -1.32], ["O", -1.55, 0.88, -1.22], ["O", -0.03, 1.77, 1.26], ["La", -1.8, -1.02, 1.45], ["La", 1.78, 1.06, -1.46], ["Al", 1.37, 0.81, 2.17], ["Al", 1.37, -2.32, -0.02], ["Al", -1.33, -0.75, -2.22], ["Al", -1.33, 2.37, -0.03], ["O", -0.08, -2.95, 1.08], ["O", 0.11, 3.03, -1.13], ["O", 0.04, -0.1, 3.24], ["O", -2.6, -1.63, -1.07], ["O", -0.02, 0.15, -3.32], ["O", 2.65, 1.7, 1.04]]}}}, "notes": {"on all the methods": ["Charges from +2 to −2 were calculated, in a supercell of 80 atoms whose images lie 10.7 Å apart. There, at one mean-value k-point, away from Γ, VASP relaxed 60 defect structures with PBEsol, and then, with r²SCAN, the best at each charge that the defect held. A relaxation stops, often at its first step in the second functional, once it is predicted to gain under 4 meV more in the first or 8 meV in the second (16 after its first step), and that gain is counted. One that runs out of steps may have up to 50 meV left. The size correction (after Kumagai and Oba) uses a static permittivity of 26 to 29 by axis. Of the structures in PBEsol, 44 began from random places, at charges of +2, +1, 0, −1 and −2, and one of these came to no usable end. Where PBEsol left other forms near the best there, the lowest few were relaxed in r²SCAN too. That stage found no clearly lower state that is counted. Since the first supercell's size can decide between close structures, five more of them, at charges of +2 and +1, were relaxed in r²SCAN in a larger one too. No clearly lower state came of that.", "Only its likeliest places and some random ones were calculated, so a lower one may have been missed.", "A guest that takes a host atom's site, and leaves that atom between the others, can count as this defect too, but the search often misses such forms. The values aren't compared with those of the two as separate defects, which may cost less.", "Only the nearest neighbours are listed, so longer bonds may be left out.", "Every value leaves out spin–orbit coupling, which in r²SCAN hardly changes the host's gap.", "The host was relaxed with its symmetry kept. On a coarser k-mesh that both codes took, VASP's gap with the supercell's PAW files differs from our DFT code's in HSE06 by +0.005 eV (+0.1%), and in DD-RSH-CAM by +0.012 eV (+0.2%).", "DD-RSH-CAM's share of exact exchange comes from the electronic permittivity in r²SCAN, and wasn't made self-consistent. Fitted to the screening in the random-phase approximation on r²SCAN's bands, its inverse range is 1.53 Å⁻¹.", "The search can still miss a lower structure. In 91 settled defects of a random sample, twelve further random starting structures at each charge that they held lowered the least energy at some Fermi level by over 0.1 eV in 11, in r²SCAN's first supercell. The median of those falls was 0.4 eV (17% of the gap), and the largest 1.9 eV. Counting unstable charges too, 27 of 424 states fell by over 0.1 eV. This record's values include no such further random structures.", "To scale any error here, 0.1 eV is 1.9% of this crystal's gap in HSE06. The tests and other runs of ours that the methods' notes cite mostly used earlier builds of the programs."], "on r²SCAN": ["Aligned by the mean electrostatic potential, HSE06's valence-band top lies 0.78 eV below r²SCAN's, and its conduction-band bottom 0.14 eV above r²SCAN's, whose gap is 4.39 eV with the supercell's settings. Unless it is said below, a deep level stays put while those edges move, so its depth changes by that edge's shift.", "With r²SCAN, VASP also relaxed the states that are stable or nearly so in a larger supercell, of 200 atoms whose images lie 14.2 Å apart, and corrected them likewise. That changed their energies by +0.10 eV at +2, +0.01 eV at +1, −0.04 eV at 0 and −0.14 eV at −1. The results include those changes, while the structures and the relaxation that follows a capture are the first cell's. Any other charge takes the change of the nearest one that was repeated. Counting from the valence-band top, the first cell alone gave (+2/+1) at 4.39 eV; (+1/0) at 4.83 eV; (0/−1) at 5.06 eV. A still larger cell might move (0/−1) and the formation energy by up to as much again, either way.", "Where one more hole or electron leaves the structure and the other spins much as they were, the number of such carriers that are taken to move with their band edge grows by at most one, and beyond the stable charges it doesn't fall. ", "At a charge of +2, it has 4 O at 1.91 to 1.94 Å. At a charge of +1, with one unpaired electron and 65% of the atoms' spin on one La and one Zn, it has 4 O at 1.96 to 1.99 Å, and one La atom has moved 0.8 Å away from it. At a charge of 0, with two unpaired electrons and 60% of the atoms' spin on one Zn and two La, it has 4 O at 2.01 to 2.04 Å. At a charge of −1, with one unpaired electron and 86% of the atoms' spin on four La and one Zn, it has 4 O at 2.12 to 2.17 Å and 2 La at 2.53 Å.", "At a charge of +1 the defect can capture a hole from the valence-band top, which frees 4.30 eV. The atoms then move, by 3.4 amu^½ Å in mass-weighted distance, and give 0.86 eV to phonons, so the emission peaks at 3.44 eV. Of that relaxation, 0.33 eV is the correction for the cell's size, mostly for the ions' polarisation beyond it. The motion and its forces are only those within the cell. By the forces that set off that motion, the phonons' mean energy is 58 meV, and so the Huang–Rhys factor is 15. That makes the band 0.53 eV wide at half its height in the cold, and 0.58 eV at 300 K. The two states' parabolas cross 3.4 eV up, which is the classical barrier to capture without light. Any error in HSE06's gap passes into these energies. Stiff modes rule the phonons' mean energy, so the Huang–Rhys factor is a lower bound. The hole is taken from its band's edge, though by this method it first traps itself in this crystal, by 0.36 eV, which would lower the zero-phonon line by as much. In our tests of an earlier version of this method in GaN, emission peaks were 0.15 to 0.9 eV too low, or 4 to 26% of its gap.", "The spin isn't settled, since in the first supercell, with no unpaired electrons the charge of 0 lies only about 0.05 eV higher than with two. Much of the conduction-band bottom lies on La, whose 4f levels r²SCAN misplaces, so the defect's levels are less sure than usual.", "At a charge of −2, where it isn't stable, the last carriers may be the band's own, which only so small a cell holds near the defect. The charge 0 is stable by only 0.08 eV, which is within this method's error, so it may not be stable at all. HSE06 often makes so wide a gap too narrow, by a few tenths of an eV or, in the widest, by over 2 eV, so levels may lie further from one edge or both than is given, and one just inside the true gap may be missed. The edges' error also passes into the formation energies of charged states, and of those with a shallow or localised carrier.", "The chemical potentials rest on energies at 0 K in r²SCAN, by our DFT code, of the elements, the host and any competing phases, each relaxed within its symmetry and searched for lower magnetic states in small cells. Those phases were picked from lists of known and predicted crystals by earlier calculations and learned potentials' estimates, so one may have been missed. Unmeasured cells that seem to be only the host with a little of the guest weren't counted."], "on HSE06": ["Our DFT code then relaxed the perfect cell and six of the defect's structures in HSE06, on the same lattice. The perfect cell's atoms moved by up to 0.03 Å, which gained 0.03 eV, and the defect's structures were given the same moves beforehand. The valence-band top and the gap of 5.48 eV are HSE06's by our DFT code for the crystal's own cell, whose atoms were relaxed likewise, but on a k-mesh and with its symmetry kept. That widened the gap by 0.16 eV.", "A charge of −2 isn't counted, since its last carriers may belong to the host, and stay near the defect only in so small a cell. But it may be a real state of the defect.", "At each structure's end our DFT code searched for a lower electronic state, with the net spin free. The atoms were held in that search, so it can miss a state that is lower only once they have moved. For the states that count it found none more than 0.03 eV lower.", "With r²SCAN, VASP also relaxed the states that are stable or nearly so in a larger supercell, of 200 atoms whose images lie 14.2 Å apart, and corrected them likewise. That changed their energies by +0.10 eV at +2, +0.01 eV at +1, −0.04 eV at 0 and −0.14 eV at −1. HSE06 wasn't run in that cell, and its energies at those charges are given the same changes. A still larger cell might move a level by up to as much again, either way. Any other charge takes the change of the nearest one that was repeated.", "As the Fermi level rises through the gap, the defect's charge seems to go from +2 to +1, then 0, then −1, then −2. (+2/+1) lies 4.31 eV above the valence-band top and 1.17 eV below the conduction-band bottom. (+1/0) lies 4.87 eV above the valence-band top and 0.61 eV below the conduction-band bottom. (0/−1) lies 5.06 eV above the valence-band top and 0.42 eV below the conduction-band bottom. (−1/−2) isn't settled, and came out 5.36 eV above the valence-band top and 0.12 eV below the conduction-band bottom.", "Counting from the valence-band top, the study from r²SCAN's energies, in HSE06's gap of 5.32 eV on r²SCAN's structure, has (+2/+1) at 4.30 eV; (+1/0) at 4.79 eV; (0/−1) at 4.95 eV.", "At a charge of +2, it has 4 O at 1.92 Å. At a charge of +1, with one unpaired electron and 56% of the atoms' spin on one La and one Zn, it has 4 O at 1.98 Å, and one La atom has moved 0.8 Å away from it. At a charge of 0, with two unpaired electrons and 52% of the atoms' spin on one Zn and two La, it has 4 O at 2.03 Å. At a charge of −1, with one unpaired electron and 72% of the atoms' spin on four La and one Zn, it has 4 O at 2.15 to 2.19 Å and 2 La at 2.54 to 2.57 Å, and 2 La atoms have moved 0.6 to 0.7 Å away from it. At a charge of −2, it has 4 O at 2.17 to 2.20 Å and 2 La at 2.58 Å.", "The defect's own relaxation in HSE06 gained 0.05 eV at +2, 0.05 eV at +1, 0.03 eV at 0, 0.03 eV at −1 and 0.05 eV at −2.", "At a charge of +1 the defect can capture a hole from the valence-band top, which frees 4.31 eV. The atoms then move, by 3.7 amu^½ Å in mass-weighted distance, and give 0.92 eV to phonons, so the emission peaks at 3.40 eV. Of that relaxation, 0.32 eV is the correction for the cell's size, mostly for the ions' polarisation beyond it. The motion and its forces are only those within the cell. By the forces that set off that motion, the phonons' mean energy is 56 meV, and so the Huang–Rhys factor is 16. That makes the band 0.54 eV wide at half its height in the cold, and 0.60 eV at 300 K. The two states' parabolas cross 3.2 eV up, which is the classical barrier to capture without light. Any error in HSE06's gap passes into these energies. Stiff modes rule the phonons' mean energy, so the Huang–Rhys factor is a lower bound. This hybrid's light, as it's calculated here, wasn't checked against measurement.", "Much of the conduction-band bottom lies on La, whose 4f levels r²SCAN misplaces, so the defect's levels are less sure than usual. That near the conduction-band bottom, and at so high a charge, (−1/−2) may not lie in the gap at all, given the error of the correction for the cell's size.", "The charge 0 is stable by only 0.09 eV, which is within this method's error, so it may not be stable at all. HSE06 often makes so wide a gap too narrow, by a few tenths of an eV or, in the widest, by over 2 eV, so levels may lie further from one edge or both than is given, and one just inside the true gap may be missed."], "on DD-RSH-CAM": ["Our DFT code then relaxed the perfect cell and six of the defect's structures in DD-RSH-CAM, on the same lattice. The perfect cell's atoms moved by up to 0.02 Å, which gained 0.02 eV, and the defect's structures were given the same moves beforehand. The valence-band top and the gap of 6.42 eV are DD-RSH-CAM's by our DFT code for the crystal's own cell, whose atoms were relaxed likewise, but on a k-mesh and with its symmetry kept. That widened the gap by 0.10 eV. DD-RSH-CAM's share of exact exchange falls from 100% at short range to 23% at long range, which is the inverse of the crystal's electronic permittivity, and is half way between at 0.3 Å.", "A charge of −2 isn't counted, since its last carriers may belong to the host, and stay near the defect only in so small a cell. But it may be a real state of the defect.", "At each structure's end our DFT code searched for a lower electronic state, with the net spin free. The atoms were held in that search, so it can miss a state that is lower only once they have moved. For the states that count it found none more than 0.03 eV lower.", "With r²SCAN, VASP also relaxed the states that are stable or nearly so in a larger supercell, of 200 atoms whose images lie 14.2 Å apart, and corrected them likewise. That changed their energies by +0.10 eV at +2, +0.01 eV at +1, −0.04 eV at 0 and −0.14 eV at −1. DD-RSH-CAM wasn't run in that cell, and its energies at those charges are given the same changes. A still larger cell might move a level by up to as much again, either way. Any other charge takes the change of the nearest one that was repeated.", "As the Fermi level rises through the gap, the defect's charge seems to go from +2 to +1, then 0, then −1, then −2. (+2/+1) lies 5.04 eV above the valence-band top and 1.37 eV below the conduction-band bottom. (+1/0) lies 5.60 eV above the valence-band top and 0.82 eV below the conduction-band bottom. (0/−1) lies 5.90 eV above the valence-band top and 0.52 eV below the conduction-band bottom. (−1/−2) isn't settled, and came out 6.09 eV above the valence-band top and 0.33 eV below the conduction-band bottom.", "Counting from the valence-band top, the study from r²SCAN's energies, in HSE06's gap of 5.3 eV, has (+2/+1) at 4.30 eV; (+1/0) at 4.79 eV; (0/−1) at 4.95 eV. That puts (+2/+1) 1.02 eV, (+1/0) 0.53 eV and (0/−1) 0.36 eV below HSE06's conduction-band bottom.", "At a charge of +2, it has 4 O at 1.92 Å. At a charge of +1, with one unpaired electron and 56% of the atoms' spin on one La and one Zn, it has 4 O at 1.97 Å, and one La atom has moved 0.8 Å away from it. At a charge of 0, with two unpaired electrons and 53% of the atoms' spin on two La and one Zn, it has 4 O at 2.02 Å. At a charge of −1, with one unpaired electron and 45% of the atoms' spin on one La and one Zn, it has 4 O at 2.11 to 2.14 Å and 1 La at 2.53 Å, and 2 La atoms have moved 0.6 to 0.8 Å away from it. At a charge of −2, it has 4 O at 2.15 to 2.18 Å and 2 La at 2.60 Å, and 2 La atoms have moved 0.7 Å away from it.", "The defect's own relaxation in DD-RSH-CAM gained 0.04 eV at +2, 0.04 eV at +1, 0.04 eV at 0, 0.06 eV at −1 and 0.06 eV at −2.", "At a charge of +1 the defect can capture a hole from the valence-band top, which frees 5.04 eV. The atoms then move, by 3.6 amu^½ Å in mass-weighted distance, and give 0.93 eV to phonons, so the emission peaks at 4.12 eV. Of that relaxation, 0.32 eV is the correction for the cell's size, mostly for the ions' polarisation beyond it. The motion and its forces are only those within the cell. By the forces that set off that motion, the phonons' mean energy is 58 meV, and so the Huang–Rhys factor is 16. That makes the band 0.55 eV wide at half its height in the cold, and 0.61 eV at 300 K. The two states' parabolas cross 4.6 eV up, which is the classical barrier to capture without light. Any error in DD-RSH-CAM's gap passes into these energies. Stiff modes rule the phonons' mean energy, so the Huang–Rhys factor is a lower bound. This hybrid's light, as it's calculated here, wasn't checked against measurement.", "Much of the conduction-band bottom lies on La, whose 4f levels r²SCAN misplaces, so the defect's levels are less sure than usual.", "In our tests on oxides of Zn, Cd or main-group metals, DD-RSH-CAM's gap was usually wider than the measured one, in nine of them by 0.7 eV on average. So this gap may be too wide, and levels may lie nearer one edge or both than is given."]}, "run_times": ["HSE06 single point, with a search for lower states, in our DFT code, 2 runs (80 to 81 atoms): 97 to 240 s each on 8 vCPUs (AMD EPYC).", "HSE06 relaxation, with a search for lower states, in our DFT code, 7 runs (80 to 81 atoms): 300 to 1,514 s each on 8 vCPUs (AMD EPYC).", "HSE06 band edges of the host in our DFT code (10 atoms): 9 s on 16 vCPUs (AMD EPYC).", "HSE06 relaxation of the host's own cell in our DFT code (10 atoms): 35 s on 8 vCPUs (Intel Xeon).", "HSE06 band edges of the host in our DFT code (10 atoms): 36 s on 8 vCPUs (Intel Xeon).", "DD-RSH-CAM single point, with a search for lower states, in our DFT code, 2 runs (80 to 81 atoms): 123 to 349 s each on 8 vCPUs (AMD EPYC).", "DD-RSH-CAM relaxation, with a search for lower states, in our DFT code, 7 runs (80 to 81 atoms): 354 to 1,759 s each on 8 vCPUs (AMD EPYC, Intel Xeon).", "DD-RSH-CAM band edges of the host in our DFT code (10 atoms): 19 s on 16 vCPUs (AMD EPYC).", "DD-RSH-CAM relaxation of the host's own cell in our DFT code (10 atoms): 54 s on 8 vCPUs (Intel Xeon).", "DD-RSH-CAM band edges of the host in our DFT code (10 atoms): 38 s on 8 vCPUs (AMD EPYC).", "HSE06 single point of a reference in our DFT code (2 atoms): 28 s on 8 vCPUs (AMD EPYC).", "r²SCAN single point, with a search for lower states, in our DFT code, 5 runs (80 to 81 atoms): 42 to 489 s each on 8 vCPUs (AMD EPYC, Intel Xeon).", "r²SCAN single point of a reference in our DFT code (2 atoms): 6 s on 8 vCPUs (AMD EPYC).", "G₀W₀ of the host in our DFT code (10 atoms): 23 s on 16 vCPUs (Intel Xeon).", "G₀W₀ of a doped supercell in our DFT code (81 atoms): 55 s on 16 vCPUs (AMD EPYC)."]}